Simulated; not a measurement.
{"formula": "LiCdPO4", "space_group": "Pna2_1", "property": "refractive index and optical absorption", "method": {"name": "r²SCAN by independent particles, moved to HSE06's gap, without excitons, local fields, phonons or spin–orbit coupling", "program": "dft", "known_error": "In our tests on 54 crystals with direct gaps over 1.2 eV, it missed the refractive index measured below the gap by 3% on average, while Abbe numbers were about a quarter too high, and absorption near the edge was often only half the measured."}, "notes": ["The remaining notes are on the crystal's structure and ground state.", "The gap in r²SCAN is typically 20 to 30% too narrow, by our tests."], "values": {"refractive_index_at_long_wavelengths": 1.68, "electronic_permittivity": 2.81, "refractive_index_at_589_nm": 1.69, "refractive_index_at_589_nm_by_polarisation": {"along a": 1.7, "along b": 1.69, "along c": 1.69}, "birefringence_at_long_wavelengths": 0.01, "birefringence_at_589_nm": 0.011, "abbe_number": 65, "onset_of_direct_absorption_at_1_per_μm_eV": 6.2, "onset_above_band_gap_eV": 0.97, "onset_of_direct_absorption_at_10_per_μm_eV": 6.99, "direct_absorption_at_589_nm_per_μm": 0, "efficiency_of_an_ideal_solar_cell_0.5_μm_thick_by_direct_absorption_percent": 0.0}, "structure": {"cell": {"a": 10.711, "b": 4.8, "c": 6.305}, "sites": [["Li", "4a", 0.0066, 0.0278, 0], ["Cd", "4a", 0.2166, 0.5489, 0.2638], ["P", "4a", 0.0874, 0.6082, 0.7682], ["O", "4a", 0.0462, 0.2706, 0.2658], ["O", "4a", 0.0917, 0.291, 0.7742], ["O", "4a", 0.1541, 0.7445, 0.9621], ["O", "4a", 0.1542, 0.7349, 0.5707]], "relaxed_in": "r²SCAN", "starting_structure": "a measured one from the Crystallography Open Database"}, "ground_state": {"method": "r²SCAN", "program": "dft", "energy_above_hull_meV_per_atom": 0, "magnetic_order": "none"}, "notes_on_the_results": {"notes": ["Every transition is moved up by 1.17 eV, which makes the least direct gap 5.24 eV, as in HSE06. That is also its band gap, to within 0.02 eV.", "The transition across r²SCAN's least direct gap, at Γ, is forbidden or nearly so: its Kane energy 2|p|²/m is under 0.01 eV. The first transition at that point whose mean Kane energy is 1 eV or more lies 1.58 eV higher.", "Direct absorption that is under 1 per μm, but can still matter in a thick piece, begins at the least direct gap of 5.24 eV.", "Some polarisation reaches 1 per μm at 5.94 eV, and at 6.52 eV all of them do, a spread of 0.58 eV. By axis, it is first reached at 6.17 eV along a, 6.52 eV along b and 5.94 eV along c.", "Up to 12 eV, the mean ε₂, smoothed, has peaks of 1.8 at 7.9 eV and 2.8 at 10.8 eV.", "The onsets share the error of HSE06's gap. In our tests on crystals other than halides to which it gave 4 to 6 eV, HSE06 missed 14 measured band gaps by 0.4 eV on average, nearly always too narrow, and 28 edges of absorption by as much, either way."]}, "run_times": {"this_property": ["HSE06 single point with band energies (28 atoms, 16 k-points, bands at 4 k-points): 33 s on 16 vCPUs (AMD EPYC).", "r²SCAN single point with independent-particle optics, 2 runs (28 atoms, 60 k-points): 46 s (1 k-point for the optics, 45 empty bands) and 10 min (75 empty bands) on 4 vCPUs (AMD EPYC).", "Together these used 53 vCPU-minutes."]}}